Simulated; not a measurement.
{"material": "amorphous SiO₂/largely crystalline HfO₂ with an oxide layer of 75% Ti and 25% Ge", "family": "dipole layers between amorphous silica and largely crystalline hafnia", "design": {"dopant": "Ti", "codopant": "Ge", "share": 25}, "added_cations_1e14_per_cm2": {"Ge": 1.81, "Ti": 5.44}, "method": "Learned potentials made this structure. NEP89 quenched the two films, and PET-MAD relaxed them, and then, with every mass set to 25 u, melted the middle of the stack at 5000 K, held it at 3200 K for 4.5 ps, cooled it to 1400 K in 9 ps and then to 100 K, and relaxed it. r²SCAN at 500 eV (PAW, Γ point, dipole correction) then relaxed it for up to 12 steps, towards 0.12 eV/Å. Atoms tagged 0 stayed where the potentials put them, and those tagged 2 moved as one body. The undoped stacks' and crystalline oxides' values were calculated beforehand in the DFT code, with the same PAW files. A threshold shift is the vacuum step of a blank, which is the same stack with a layer of HfO₂, less this stack's.", "check_against_measurements": "This method missed its check: for six elements, differences between mean shifts were 0.32 V off, where 0.25 was allowed and predicting no change gives 0.44. That supports a large change's direction, and not its size. The other quantities are unchecked. No measured shift was compared for Ge. Measured with Ti alone, in other stacks: about +0.25 V for 1 nm of its oxide (Maeng et al., Applied Physics Letters 96, 082905, 2010).", "limits": "There is no silicon channel, gate metal or fixed charge, and the layer was put at the interface by hand. The potentials have no explicit long-range electrostatics. PET-MAD's energies favour large dipoles more than r²SCAN's do, so it probably exaggerates differences between layers. The slab's free faces can set its gap. The melt's height is fixed by an assumed volume for each oxide, which the added thickness mostly repeats.", "note": "This is one small glass. Its step scatters from glass to glass by 0.6 to 1.2 V, depending on the layer, so only the mean of many is a prediction. A state's shares are as the DFT code divides it among the atoms, and another division would give other shares.", "zero_of_the_shifts": "The blank only adds HfO₂ to HfO₂, which should shift nothing, yet its vacuum step lies 0.26 ± 0.05 V from that of the stack with no layer, for an unknown cause. So the zero of these shifts is unsure by about that much, and those from the blank were mostly more negative than the measured ones. This layer's mean shift is negative from the blank and positive from the stack with no layer, so the calculation doesn't show which way it moves a threshold.", "threshold_shift_of_all_cells_V": {"mean": -0.078, "standard_error": 0.054, "cells": 124, "mean_from_the_stack_with_no_layer": 0.187}, "r2SCAN": {"vacuum_step_hafnia_less_silica_eV": -1.595, "slab_gap_eV": 2.848, "highest_filled_state_shares": {"Si": 0.0, "O": 0.96, "Hf": 0.04, "Ti": 0.0, "Ge": 0.0}, "lowest_empty_state_shares": {"Si": 0.0, "O": 0.19, "Hf": 0.02, "Ti": 0.77, "Ge": 0.02}, "threshold_shift_V": 0.202, "largest_force_left_eV_per_angstrom": 0.098, "dopants": {"Ge": {"effective_coordination_number": 3.96, "oxygen_bond_angstrom": 1.757, "share_of_its_oxygens_on_Si": 0.0, "share_of_its_oxygens_on_Hf": 0.75}, "Ti": {"effective_coordination_number": 4.29, "oxygen_bond_angstrom": 1.854, "share_of_its_oxygens_on_Si": 0.19, "share_of_its_oxygens_on_Hf": 0.52}}, "Si_O_Si_bridges": 46, "oxygens_on_one_Si": 4, "O_O_bonds": 0}, "structure_from_the_learned_potentials": {"cell_angstrom": [10.5, 10.5, 29.0], "elements": "Si O O O O O O O O O Si Si O Si O O O O O Si O O Si Si Si O O Si O O O O O Si Si Si Si O O O Si O Si O O Si O Si O O O O O O O Si Si O O Si O Si Si O O Si O O O O O Si Hf Hf O Hf Hf O O O Hf O Hf O O O O O O O O O O O Hf Hf O O O O O O O O O O O Hf O O O Hf O Hf Hf O Hf O O Hf O Hf Hf O O Hf O O Hf O O Hf Hf O Hf O O O Hf O Hf O O Hf O Ti O Ti O O O O O O Ge O O Ti O Ti Ge Ti O O O Ti O O", "tags": "010010000000111110100001100110100011110101010110101010110010011000011110111212122212222222211122112221121221121212111212122211122111212111121221111111111111111111111111", "positions_angstrom": [[1.001, 0.464, 6.239], [0.924, 9.407, 10.099], [0.733, 9.462, 5.612], [10.414, 1.648, 5.897], [3.012, 7.793, 10.84], [9.079, 9.995, 8.576], [3.467, 5.588, 7.451], [7.79, 6.24, 5.251], [2.524, 7.428, 5.626], [0.857, 7.606, 7.564], [3.625, 1.691, 6.702], [9.263, 5.832, 5.833], [8.337, 2.601, 15.342], [4.564, 8.153, 10.576], [6.264, 2.092, 12.328], [7.281, 4.363, 11.996], [7.677, 6.876, 11.331], [1.061, 4.887, 7.8], [2.191, 9.599, 12.553], [0.24, 6.236, 8.193], [2.949, 3.075, 7.189], [9.174, 3.035, 7.93], [0.988, 7.881, 5.961], [8.197, 5.393, 11.162], [2.391, 3.792, 11.197], [4.939, 6.402, 5.302], [7.831, 2.153, 5.873], [10.41, 1.75, 11.622], [0.27, 6.362, 9.776], [4.55, 7.909, 7.383], [4.667, 1.493, 10.387], [6.599, 3.22, 7.93], [0.977, 0.293, 7.844], [2.572, 4.368, 8.063], [7.558, 2.79, 11.703], [0.066, 10.437, 9.151], [0.506, 6.1, 11.358], [7.511, 9.262, 10.49], [10.41, 6.859, 5.241], [5.494, 8.288, 11.908], [3.802, 6.824, 6.418], [7.606, 2.394, 10.132], [9.294, 2.764, 6.307], [8.166, 4.842, 9.62], [5.089, 1.95, 6.035], [7.132, 8.324, 11.75], [2.685, 3.968, 9.613], [7.906, 3.385, 8.907], [9.074, 2.497, 12.178], [3.947, 0.714, 7.936], [3.959, 1.275, 13.126], [9.305, 6.053, 7.458], [10.276, 1.224, 10.1], [6.349, 5.993, 7.413], [1.261, 2.675, 11.599], [4.683, 2.045, 11.918], [7.565, 9.588, 8.906], [6.233, 4.165, 5.476], [0.678, 7.572, 11.984], [6.339, 5.727, 5.806], [6.504, 0.295, 8.681], [4.944, 0.444, 9.179], [1.702, 8.659, 11.33], [2.498, 0.951, 5.791], [7.126, 8.416, 7.887], [6.422, 2.822, 6.343], [9.533, 4.225, 5.581], [9.678, 5.328, 11.83], [5.417, 7.11, 9.647], [3.835, 3.462, 11.861], [4.501, 9.533, 9.778], [5.906, 7.376, 8.118], [1.919, 2.796, 19.52], [8.795, 2.681, 19.676], [7.053, 4.947, 16.239], [8.792, 7.03, 23.33], [5.237, 8.167, 19.616], [1.788, 8.284, 21.746], [3.424, 9.485, 20.017], [1.791, 0.309, 21.941], [3.541, 9.696, 22.23], [5.291, 8.284, 21.748], [6.993, 5.535, 18.451], [0.044, 5.88, 23.754], [3.541, 3.073, 23.701], [8.791, 5.557, 21.944], [0.041, 8.32, 23.703], [5.289, 3.033, 21.745], [7.037, 3.072, 23.7], [7.04, 8.322, 23.706], [3.542, 0.633, 23.754], [8.916, 9.334, 18.204], [3.547, 3.958, 20.152], [6.096, 0.352, 14.304], [3.541, 4.445, 22.23], [0.041, 9.695, 22.232], [10.439, 4.179, 20.066], [0.119, 6.889, 19.84], [0.042, 3.072, 23.699], [7.04, 0.633, 23.759], [1.791, 3.035, 21.745], [7.117, 9.432, 20.072], [8.735, 6.543, 18.139], [3.542, 5.882, 23.757], [3.592, 6.993, 19.557], [8.79, 8.284, 21.748], [5.293, 0.308, 21.94], [0.048, 0.18, 18.598], [5.31, 4.18, 18.005], [5.29, 5.559, 21.941], [10.243, 4.772, 16.098], [7.04, 9.695, 22.234], [1.566, 4.135, 18.018], [1.792, 7.029, 23.328], [5.282, 2.89, 19.641], [5.467, 2.852, 15.034], [7.228, 0.123, 18.314], [8.79, 0.308, 21.945], [8.953, 1.345, 18.129], [5.292, 1.78, 23.328], [6.942, 6.925, 19.913], [8.791, 1.78, 23.33], [5.29, 7.03, 23.33], [7.039, 5.883, 23.754], [8.697, 4.022, 18.043], [3.381, 0.011, 17.995], [3.815, 1.619, 19.203], [0.042, 0.632, 23.755], [1.792, 1.782, 23.328], [1.366, 6.632, 17.523], [0.064, 9.416, 20.162], [1.904, 7.958, 19.668], [7.04, 4.446, 22.23], [6.989, 1.638, 19.79], [0.042, 4.445, 22.229], [0.106, 1.677, 19.991], [7.052, 4.212, 20.041], [1.761, 6.692, 15.046], [8.779, 8.01, 19.674], [1.794, 5.56, 21.938], [1.86, 5.034, 16.151], [3.537, 8.323, 23.7], [8.79, 3.034, 21.746], [10.421, 5.415, 18.482], [4.126, 5.811, 15.942], [5.097, 4.196, 16.184], [0.742, 9.317, 15.254], [6.926, 9.373, 14.673], [7.592, 10.284, 16.155], [6.286, 1.725, 17.304], [3.877, 0.717, 16.188], [3.456, 8.496, 16.506], [1.6, 9.221, 18.015], [1.797, 5.202, 11.728], [4.808, 7.401, 16.323], [1.788, 1.426, 14.607], [1.686, 1.273, 18.065], [6.816, 1.528, 15.614], [7.781, 8.839, 13.128], [1.651, 8.062, 16.195], [8.624, 4.051, 16.212], [3.564, 1.833, 14.855], [10.453, 0.515, 12.672], [5.706, 7.076, 17.788], [3.204, 3.564, 15.737], [1.181, 10.435, 13.833], [5.32, 9.703, 18.214], [5.864, 7.965, 15.108]]}, "structure_after_r2SCAN": {"cell_angstrom": [10.5, 10.5, 29.0], "elements": "Si O O O O O O O O O Si Si O Si O O O O O Si O O Si Si Si O O Si O O O O O Si Si Si Si O O O Si O Si O O Si O Si O O O O O O O Si Si O O Si O Si Si O O Si O O O O O Si Hf Hf O Hf Hf O O O Hf O Hf O O O O O O O O O O O Hf Hf O O O O O O O O O O O Hf O O O Hf O Hf Hf O Hf O O Hf O Hf Hf O O Hf O O Hf O O Hf Hf O Hf O O O Hf O Hf O O Hf O Ti O Ti O O O O O O Ge O O Ti O Ti Ge Ti O O O Ti O O", "tags": "010010000000111110100001100110100011110101010110101010110010011000011110111212122212222222211122112221121221121212111212122211122111212111121221111111111111111111111111", "positions_angstrom": [[1.001, 0.464, 6.239], [0.92, 9.333, 10.049], [0.733, 9.462, 5.612], [10.414, 1.648, 5.897], [3.032, 7.737, 10.797], [9.079, 9.995, 8.576], [3.467, 5.588, 7.451], [7.79, 6.24, 5.251], [2.524, 7.428, 5.626], [0.857, 7.606, 7.564], [3.625, 1.691, 6.702], [9.263, 5.832, 5.833], [8.418, 2.221, 15.28], [4.58, 8.138, 10.574], [6.298, 2.035, 12.339], [7.304, 4.317, 11.998], [7.658, 6.823, 11.231], [1.061, 4.887, 7.8], [2.227, 9.575, 12.462], [0.24, 6.236, 8.193], [2.949, 3.075, 7.189], [9.174, 3.035, 7.93], [0.988, 7.881, 5.961], [8.211, 5.35, 11.158], [2.406, 3.73, 11.194], [4.939, 6.402, 5.302], [7.831, 2.153, 5.873], [10.434, 1.68, 11.643], [0.27, 6.348, 9.78], [4.55, 7.909, 7.383], [4.696, 1.505, 10.36], [6.599, 3.22, 7.93], [0.977, 0.293, 7.844], [2.572, 4.368, 8.063], [7.586, 2.745, 11.701], [0.072, 10.406, 9.141], [0.519, 6.06, 11.356], [7.519, 9.257, 10.488], [10.41, 6.859, 5.241], [5.522, 8.254, 11.905], [3.802, 6.824, 6.418], [7.621, 2.378, 10.126], [9.294, 2.764, 6.307], [8.195, 4.819, 9.618], [5.089, 1.95, 6.035], [7.155, 8.262, 11.701], [2.706, 3.941, 9.613], [7.906, 3.385, 8.907], [9.103, 2.453, 12.174], [3.947, 0.714, 7.936], [4.019, 1.119, 13.057], [9.305, 6.053, 7.458], [10.3, 1.168, 10.119], [6.349, 5.993, 7.413], [1.287, 2.603, 11.611], [4.718, 1.99, 11.906], [7.565, 9.588, 8.906], [6.233, 4.165, 5.476], [0.72, 7.53, 11.983], [6.339, 5.727, 5.806], [6.504, 0.295, 8.681], [4.947, 0.435, 9.171], [1.722, 8.603, 11.269], [2.498, 0.951, 5.791], [7.126, 8.416, 7.887], [6.422, 2.822, 6.343], [9.533, 4.225, 5.581], [9.68, 5.324, 11.851], [5.425, 7.102, 9.639], [3.837, 3.391, 11.891], [4.51, 9.533, 9.804], [5.906, 7.376, 8.118], [1.982, 2.356, 19.433], [8.851, 2.251, 19.596], [7.135, 4.565, 16.174], [8.852, 6.564, 23.252], [5.294, 7.735, 19.532], [1.848, 7.818, 21.668], [3.487, 9.049, 19.931], [1.851, -0.156, 21.862], [3.601, 9.23, 22.151], [5.35, 7.818, 21.67], [7.058, 5.117, 18.391], [0.104, 5.414, 23.676], [3.601, 2.607, 23.623], [8.851, 5.092, 21.866], [0.101, 7.854, 23.624], [5.349, 2.568, 21.666], [7.097, 2.606, 23.622], [7.1, 7.857, 23.627], [3.602, 0.167, 23.676], [8.961, 8.904, 18.122], [3.604, 3.511, 20.07], [6.099, 0.008, 14.27], [3.601, 3.979, 22.151], [0.101, 9.229, 22.154], [10.493, 3.74, 19.991], [0.194, 6.455, 19.772], [0.102, 2.606, 23.621], [7.1, 0.167, 23.681], [1.851, 2.569, 21.666], [7.175, 8.99, 19.994], [8.805, 6.115, 18.094], [3.602, 5.416, 23.679], [3.659, 6.565, 19.466], [8.85, 7.818, 21.67], [5.353, -0.157, 21.862], [0.104, -0.246, 18.524], [5.384, 3.787, 17.94], [5.35, 5.093, 21.863], [10.316, 4.403, 16.029], [7.1, 9.229, 22.156], [1.618, 3.702, 17.943], [1.852, 6.564, 23.25], [5.341, 2.462, 19.557], [5.53, 2.48, 15.003], [7.277, -0.3, 18.248], [8.85, -0.158, 21.867], [9.001, 0.919, 18.067], [5.352, 1.314, 23.25], [6.993, 6.488, 19.847], [8.851, 1.315, 23.251], [5.35, 6.564, 23.252], [7.099, 5.418, 23.676], [8.771, 3.6, 17.961], [3.437, -0.423, 17.906], [3.888, 1.192, 19.102], [0.102, 0.167, 23.677], [1.852, 1.316, 23.25], [1.462, 6.216, 17.454], [0.119, 8.977, 20.076], [1.968, 7.522, 19.579], [7.099, 3.98, 22.151], [7.04, 1.201, 19.716], [0.102, 3.98, 22.151], [0.166, 1.239, 19.91], [7.12, 3.769, 19.965], [1.784, 6.307, 14.975], [8.841, 7.58, 19.593], [1.854, 5.094, 21.86], [1.917, 4.648, 16.092], [3.597, 7.858, 23.622], [8.85, 2.568, 21.668], [10.499, 4.994, 18.422], [4.193, 5.439, 15.841], [5.191, 3.849, 16.119], [0.875, 9.0, 15.174], [6.971, 9.039, 14.616], [7.679, 9.918, 16.072], [6.346, 1.32, 17.24], [3.902, 0.316, 16.106], [3.528, 8.095, 16.426], [1.656, 8.795, 17.935], [1.794, 5.138, 11.714], [4.885, 7.012, 16.232], [1.83, 1.191, 14.574], [1.75, 0.838, 17.997], [6.89, 1.158, 15.561], [7.89, 8.671, 13.074], [1.714, 7.685, 16.105], [8.706, 3.676, 16.142], [3.635, 1.511, 14.829], [10.437, 0.43, 12.681], [5.777, 6.664, 17.702], [3.302, 3.2, 15.726], [1.171, 10.238, 13.796], [5.385, 9.284, 18.128], [5.965, 7.574, 15.034]]}, "run_times": ["melt and quench of 2 cells with the learned potential PET-MAD, 64 runs (168 atoms): 2,078 to 5,121 s each on 4 vCPUs (AMD EPYC, Intel Xeon).", "r²SCAN relaxation, 128 runs (168 atoms): 101 to 669 s each on 16 vCPUs (AMD EPYC, Intel Xeon).", "HSE06 single point, 4 runs (168 atoms): 376 to 597 s each on 16 vCPUs (AMD EPYC)."]}